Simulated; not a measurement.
{"formula": "MnNpO4(OH)2", "space_group": "P-1", "property": "magnetic ground state among collinear orders", "method": {"name": "r²SCAN", "program": "dft", "known_error": "On compounds of Ce, Yb and the actinides in our tests, it told rightly whether a magnet has a net moment or is an antiferromagnet in 29 of 41, and gave moments to 30 of 43 that have no magnetic order."}, "notes": ["The moments are spins alone, and a site's is that within a sphere whose radius is about 0.4 of its atom's shortest bond.", "A label such as O3 counts that element's sites, in the structure's order.", "The values with spin–orbit coupling rest on a further run, with no atom moved and the spins started along c. All the others leave it out.", "A partly filled 5f shell has several states in r²SCAN, and a calculation can end in one that is up to 0.1 eV per atom above the lowest, with another gap and another ranking of the magnetic orders.", "The moments on neptunium are the spins alone, without the orbital moment, which opposes the spin and is usually as large or larger. The real moments on neptunium, and their order, may be quite different, or they may vanish.", "r²SCAN puts the filled 5f levels of neptunium too high and the empty ones too low, so the real gap may be much wider than r²SCAN's, as it was by 1.5 to 2 eV in our tests of three dioxides.", "The ground state's two gaps alone don't show whether spin–orbit coupling has inverted the bands."], "caution": "Some of these results are doubtful; see the notes after them.", "structure": {"cell": {"a": 4.919, "b": 5.001, "c": 5.501, "alpha": 63.91, "beta": 66.19, "gamma": 65.98}, "sites": [["Mn", "1a", 0, 0, 0], ["Np", "1h", 0.5, 0.5, 0.5], ["O", "2i", 0.0681, 0.7761, 0.7679], ["O", "2i", 0.2707, 0.5808, 0.2685], ["O", "2i", 0.3584, 0.128, 0.7589], ["H", "2i", 0.1218, 0.2568, 0.213]], "relaxed_in": "r²SCAN", "starting_structure": "a calculated one from the Alexandria database"}, "values": {"magnetic_order": "ferromagnetic", "kind_of_order_is_decided_in_this_method": false, "net_moment_μB_per_formula_unit": 4.0, "magnetisation_T": 0.44, "site_moments_μB": {"Mn": 3.13, "Np": 0.34, "O3": -0.06}, "with_spin_orbit": {"sizes_of_spin_moments_μB": {"Mn": 3.12, "Np": 0.31}, "net_spin_moment_μB_per_formula_unit": 3.97}, "without_it_on_the_same_k_points": {"sizes_of_spin_moments_μB": {"Mn": 3.13, "Np": 0.34}, "net_spin_moment_μB_per_formula_unit": 4.0}, "list_of_orders": [{"order": "parallel spins", "energy_meV_per_magnetic_atom": 0}, {"order": "spins opposed in none of the Mn–Mn pairs at 4.92 Å, all at 5.00 Å and all at 5.50 Å", "energy_meV_per_magnetic_atom": 0.3}, {"order": "spins opposed in half of the Mn–Mn pairs at 4.92 Å, none at 5.00 Å and none at 5.50 Å", "energy_meV_per_magnetic_atom": 13.2}, {"order": "spins opposed in all of the Mn–Mn pairs at 4.92 Å, all at 5.00 Å and none at 5.50 Å", "energy_meV_per_magnetic_atom": 26}]}, "ground_state": {"method": "r²SCAN", "program": "dft", "energy_above_hull_meV_per_atom": 120}, "notes_on_the_results": {"notes": ["By their coarse meshes of k-points, the list's energies can be several meV off.", "The magnetic order is undecided, since the lowest states are too close to rank with confidence. One of them has opposed spins and no net moment, and the values are for another. The pairs that O bridges at over 140° are Mn–O–Np at 3.66 Å (142°).", "This is the lowest state found from nine collinear starts. The list's distances and energies, per Mn, are from rougher runs with fewer k-points, on the structure relaxed from parallel spins. With the full k-points, and relaxed only where that promised a gain, the best other state lies 0.3 meV per Mn higher. The gap depends on the order: in r²SCAN and on the same k-points, another state, with opposed spins and no net moment, has a gap that is 0.14 eV wider. The list leaves out further states, from +27 up."]}}